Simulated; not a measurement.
{"formula": "SrMgSF2", "space_group": "P4mm", "property": "band gap", "method": {"name": "HSE06, without phonons or spin–orbit coupling, but for the values that name the coupling", "program": "dft", "known_error": "In our tests on crystals other than halides to which it gave 4 to 6 eV, HSE06 missed 14 measured band gaps by 0.4 eV on average, nearly always too narrow, and 28 edges of absorption by as much, either way."}, "structure": {"cell": {"a": 3.948, "c": 5.602}, "sites": [["Sr", "1a", 0, 0, 0], ["Mg", "1b", 0.5, 0.5, 0.4005], ["S", "1b", 0.5, 0.5, 0.8298], ["F", "2c", 0.5, 0, 0.3096]], "relaxed_in": "r²SCAN", "starting_structure": "a calculated one from the Alexandria database"}, "values": {"band_gap_eV": 4.56, "gap_type": "direct", "valence_top_at": "Γ", "conduction_bottom_at": "Γ", "least_direct_gap_eV": 4.56, "band_gap_with_spin_orbit_eV": 4.52}, "ground_state": {"method": "r²SCAN", "program": "dft", "energy_above_hull_meV_per_atom": 78, "band_gap_eV": 3.96, "magnetic_order": "none"}, "notes_on_the_results": {"notes": ["The gap with spin–orbit coupling is HSE06's, less the 0.04 eV that the coupling takes from the gap in r²SCAN on this structure."]}, "run_times": {"this_property": ["HSE06 single point with band energies (5 atoms, 64 k-points, bands at 1 k-point): 6 s on 16 vCPUs (AMD EPYC).", "r²SCAN+SOC single point with band energies (5 atoms, 96 k-points, with a search for the band edges over many further k-points): 7 s on 16 vCPUs (AMD EPYC).", "Together these used 3.5 vCPU-minutes.", "Of these, the runs added for a study of the band edges with spin–orbit coupling (methods run: r²SCAN+SOC) used 1.9 vCPU-minutes.", "A calculation may also rest on runs that weren't added for it."]}}